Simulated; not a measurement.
{"formula": "C4H5O3F3", "space_group": "C2", "property": "effective masses", "method": {"name": "r²SCAN+rVV10 without spin–orbit coupling or phonons, as the bare bands' conductivity masses, averaged over each edge's carriers at 300 K", "program": "The DFT code and BoltzTraP2 26.3.1"}, "notes": ["A carrier's mass is the harmonic mean over directions.", "The distance to the next band is the least at one k-point, among the states within 0.1 eV of the edge.", "A density-of-states mass gives the effective density of states at 300 K, and can lie under the conductivity mass where a band isn't parabolic.", "Values are capped at 50 mₑ. A heavier mass is only rough, and the interpolation's noise can make it far too light.", "Coordinates of k are in the reciprocal axes of the conventional cell.", "The remaining notes are on the crystal's structure and ground state.", "In a crystal of molecules, the gap in r²SCAN+rVV10 was typically 35 to 45% narrower than by G₀W₀ in our tests."], "structure": {"cell": {"a": 10.397, "b": 5.823, "c": 10.226, "beta": 113.33}, "sites": [["C", "4c", 0.0574, 0, 0.2706], ["C", "4c", 0.1682, 0.7464, 0.142], ["C", "4c", 0.1726, 0.9784, 0.2156], ["C", "4c", 0.1824, 0.5027, 0.6609], ["H", "4c", 0.0436, 0.9785, 0.8181], ["H", "4c", 0.0628, 0.169, 0.3177], ["H", "4c", 0.069, 0.8689, 0.3502], ["H", "4c", 0.1581, 0.4212, 0.1701], ["H", "4c", 0.2195, 0.1325, 0.0667], ["O", "4c", 0.157, 0.5725, 0.2171], ["O", "4c", 0.1596, 0.1583, 0.119], ["O", "4c", 0.1761, 0.7358, 0.0265], ["F", "4c", 0.0808, 0.4935, 0.7112], ["F", "4c", 0.1568, 0.339, 0.5621], ["F", "4c", 0.1705, 0.7067, 0.5959]], "relaxed_in": "r²SCAN+rVV10", "starting_structure": "a measured one from the Crystallography Open Database"}, "values": {"electron_mass_mₑ": 28, "electron_masses_by_direction_mₑ": {"along b": 17, "at 12° from the normal to the ab plane": 22, "at 12° from a": "over 50"}, "electron_density_of_states_mass_mₑ": 15, "effective_density_of_conduction_states_at_300_K_per_cm3": 1.5e+21, "conduction_bottom_at": "near k = (0.37, 0, 0.27)", "distance_to_the_next_conduction_band_eV": 0.11, "hole_mass_mₑ": 11, "hole_masses_by_direction_mₑ": {"along b": 5.0, "normal to the bc plane": 19, "along c": 45}, "hole_density_of_states_mass_mₑ": 13, "effective_density_of_valence_states_at_300_K_per_cm3": 1.2e+21, "valence_top_at": "near k = (0, 0.6, 0)", "distance_to_the_next_valence_band_eV": 0.07}, "ground_state": {"method": "r²SCAN+rVV10", "program": "dft", "energy_above_hull_meV_per_atom": 190, "magnetic_order": "none"}, "notes_on_the_results": {"notes": ["Electrons, whose edge lies at a point near k = (0.37, 0, 0.27): 17.2 mₑ along b, 22.4 at 12° from the normal to the ab plane and 250 at 12° from a, with a harmonic mean of 28.2. Their density-of-states mass, with all bands and valleys, is 15.4 mₑ. At the edge's own wavevector, the next band lies 0.23 eV higher. Among the states within 0.1 eV of the edge, that vertical distance falls to about 0.11 eV.", "The remaining notes are on the crystal's structure and ground state.", "Its volume ends 7% smaller than in the measured structure from which it began. The calculation leaves out thermal and zero-point expansion."], "on_the_method": {"known_error": "We have no test on crystals of molecules or on bands as narrow as its electrons' and holes', whose masses depend strongly on the functional, and whose real carriers often hop as small polarons."}}, "run_times": {"this_property": ["r²SCAN+rVV10 single point with band energies, 5 runs (30 atoms, 32 k-points): from 11 s (bands at 14 k-points) to 37 s (bands at 320 k-points) on 16 vCPUs (Intel Xeon), summing to 2.0 min.", "r²SCAN+rVV10 single point with band energies (30 atoms, 32 k-points, bands at 2 k-points): 21 s on 4 vCPUs (Intel Xeon).", "BoltzTraP2, band interpolation and Boltzmann transport (30 atoms, 4 bands, 271 irreducible k-points): 4 s on 4 vCPUs (AMD EPYC).", "Together these used 34 vCPU-minutes."]}}